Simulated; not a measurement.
{"formula": "RhPd7Pt4", "space_group": "P-3m1", "property": "Bader charges", "method": {"name": "r²SCAN, with Bader's analysis of the density", "program": "our DFT code", "known_error": "In our tests on over 100 crystals, our DFT code's and VASP's mean charges of an element differed by 0.01 e in the median, and by about 0.3 e at most, in perchlorates, where our DFT code's match a calculation with all the electrons."}, "notes": ["Sites are numbered by element in the order of the structure's list, and are given only where an element's atoms differ by 0.05 e or more.", "A Bader charge is not an oxidation state: in a salt it's usually smaller, and in an alloy it also counts how the atoms share the space.", "Our own script averages the atoms' charges, and gives any maximum of the density on a bond between two like atoms of a non-metal or metalloid to those atoms.", "Electrons between the atoms, as in an electride, count as an atom's unless the density has a maximum there.", "The values leave out spin–orbit coupling.", "The remaining notes are on the crystal's structure and ground state.", "A non-collinear magnetic order, of which none was calculated, may be lower.", "The magnetic orders were compared without spin–orbit coupling, which is strong on Rh, and can change which is lowest.", "r²SCAN can give a metal moments that are too large, or that the real one lacks, and can choose the wrong order."], "caution": "The crystal's structure or ground state is in some doubt; see the notes after the results.", "structure": {"cell": {"a": 2.755, "c": 27.332}, "sites": [["Rh", "1a", 0, 0, 0], ["Pd", "1b", 0, 0, 0.5], ["Pd", "2c", 0, 0, 0.2496], ["Pd", "2d", "1/3", "2/3", 0.0807], ["Pd", "2d", "1/3", "2/3", 0.3323], ["Pt", "2d", "1/3", "2/3", 0.5837], ["Pt", "2d", "1/3", "2/3", 0.8347]], "relaxed_in": "r²SCAN", "starting_structure": "a calculated one from the Alexandria database"}, "values": {"mean_charges_e": {"Rh": 0.07, "Pd": 0.05, "Pt": -0.11}, "charges_of_unlike_sites_e": {"Pd1": 0.11, "Pd2": 0.05, "Pd3": 0.03, "Pd4": 0.05}, "mean_basin_volumes_Å3": {"Rh": 14.5, "Pd": 14.4, "Pt": 16.1}}, "ground_state": {"method": "r²SCAN", "program": "our DFT code", "energy_above_hull_meV_per_atom": 19, "magnetic_order": "ferromagnetic", "kind_of_order_is_decided_in_this_method": false}, "notes_on_the_results": {"notes": ["The remaining notes are on the crystal's structure and ground state.", "The magnetic order is undecided, since the lowest states are too close to rank with confidence."]}, "run_times": {"this_property": ["Our DFT code, r²SCAN single point with Bader charges (12 atoms, 648 k-points, spin-polarised): 42 s on 16 vCPUs (AMD EPYC)."]}}